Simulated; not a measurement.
{"formula": "LaZnAsO", "space_group": "P4/nmm", "property": "point defect", "of": {"defect": "As vacancy"}, "method": {"name": "DD-RSH-CAM supercell at one k-point, with the atoms held where r²SCAN left them after a search in PBEsol, and corrected for its size", "program": "VASP 6.6.1, with our DFT code for the band gap and the permittivities, and pydefect 0.10.1 for the correction", "known_error": "Seven anion vacancies' levels were 0.2 eV from measured ones on average."}, "notes": ["Charges from +3 to +1 were calculated, in a supercell of 64 atoms whose images lie 11.6 Å apart. There, at one mean-value k-point, away from Γ, VASP relaxed six defect structures with PBEsol, and then, with r²SCAN, the best at each charge that the defect held. A relaxation stops, often at its first step in the second functional, once it is predicted to gain under 4 meV more in the first or 8 meV in the second, and that gain is counted. One that runs out of steps may have up to 50 meV left. The size correction (after Kumagai and Oba) uses a static permittivity of 20 to 26 by axis.", "In our tests on nine oxides of Zn, Cd or main-group metals, DD-RSH-CAM's gap was always wider than the measured one, by 0.7 eV on average. So this gap may be too wide, and levels may lie nearer one edge or both than is given."], "caution": "Some of these results are doubtful; see the notes after them.", "values": {"host_band_gap_eV": 1.57, "stable_charges": null, "transition_levels": [{"charges": "+1/0", "above_valence_band_eV": null, "below_conduction_band_eV": null}]}, "structure": {"origin_choice": 2, "cell": {"a": 4.09, "c": 9.109}, "sites": [["La", "2c", 0.25, 0.25, 0.3662], ["Zn", "2a", 0.75, 0.25, 0], ["As", "2c", 0.25, 0.25, 0.8314], ["O", "2b", 0.75, 0.25, 0.5]], "relaxed_in": "r²SCAN", "starting_structure": "a calculated one from the Materials Project"}, "ground_state": {"method": "r²SCAN", "program": "our DFT code", "energy_above_hull_meV_per_atom": 0, "magnetic_order": "none"}, "notes_on_the_results": {"notes": ["VASP then ran DD-RSH-CAM on one of the defect's structures and on the perfect cell, with the atoms held. Those are the states that were stable in r²SCAN or might become so, and the hybrid hasn't tested any other charge. The valence-band top is the perfect cell's highest level, moved by r²SCAN's step from its k-point to the true top, and the gap of 1.6 eV is DD-RSH-CAM's by our DFT code. DD-RSH-CAM's share of exact exchange falls from 100% at short range to 11% at long range, which is the inverse of the crystal's electronic permittivity, and is half way between at 0.4 Å.", "The study in r²SCAN has these doubts. A separate search, for the crystal's doping limits, found this defect lower, with a formation energy at the valence-band top of 2.50 eV at a charge of −1, 3.62 eV at −2 and 4.91 eV at −3. So which charges are stable isn't settled, nor is any level or energy that this undercuts. The hybrid ran only on its structures, so a level beside a charge of +1, 0, −1, −2 and −3 isn't settled here either.", "As the Fermi level rises through the gap, the defect's charge seems to go from +1 to 0. (+1/0) is shallow: no supercell had that charge, and a hydrogen-like model with a calculated band mass of 0.25 free-electron masses binds it by under 0.01 eV. No negative state was found to be stable in the gap.", "Counting from the valence-band top, the study from r²SCAN's energies, in HSE06's gap of 1.3 eV, has (+1/0) shallow, under 0.01 eV from the conduction-band bottom by a hydrogen-like model. Not all of that study's levels are settled.", "At a charge of +1, its 4 nearest Zn (at first 2.56 Å away) move about 0.15 Å inwards.", "No run was made at a charge of 0, so a deeper state there isn't ruled out. No run was made at a negative charge, since the search stops where PBEsol shows no level of the defect's own for more electrons, so such a state isn't ruled out.", "The remaining notes are on the crystal's structure and ground state.", "At its size, the gap in r²SCAN is typically 20 to 40% too narrow, by our tests, and can be under half the real one."]}, "run_times": {"this_property": ["Our DFT code, r²SCAN DFPT permittivity and Born charges with their ground state (8 atoms, 144 k-points, 1,152-point k-mesh for the density and further k-points of its own for the field's response): 2.0 min on 4 vCPUs (Intel Xeon 6975P-C).", "Our DFT code, RPA@r²SCAN dielectric matrix at one q-point with its ground state (8 atoms, 4 k-points, 636 empty bands, 150 eV screening cutoff): 12 s on 16 vCPUs (AMD EPYC).", "Our DFT code, DD-RSH-CAM single point (8 atoms, 147 k-points): 44 s on 16 vCPUs (AMD EPYC).", "Our DFT code, DD-RSH-CAM's screened stand-in single point with band energies (8 atoms, 147 k-points, bands at 3 k-points): 1.8 min on 16 vCPUs (AMD EPYC).", "Our DFT code, r²SCAN single point (8 atoms, 64 k-points): 7 s on 4 vCPUs (AMD EPYC).", "Our DFT code, HSE06 single point with band energies (8 atoms, 147 k-points, bands at 3 k-points): 74 s on 16 vCPUs (AMD EPYC).", "Our DFT code, r²SCAN single point with band energies (8 atoms, 128 k-points, bands at 4 k-points): 8 s on 4 vCPUs (AMD EPYC).", "Our DFT code, r²SCAN DFPT Γ-point phonons, permittivity and Born charges with their ground state (8 atoms, 144 k-points, 1,152-point k-mesh for the density and further k-points of its own for the field's response): 57 s on 16 vCPUs (AMD EPYC).", "pydefect, finite-size charge corrections, 8 runs: 1 to 3 s each on 4 vCPUs (AMD EPYC), summing to 18 s.", "Its runs, timed or not, include those on the perfect crystal, and the semilocal search for the defect's structures."]}}